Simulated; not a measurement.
{"subject": "A step of wet etching: the Ti–N bond of Ti(NH₂)₃–NHTi(NH₂)₃, attacked in water by water, with 3 further water molecules", "context": "The cluster is a free molecule that stands for one site of a nitrogen-rich nitride of Ti, with no lattice to hold it. A metal starts with at most four neighbours here, fewer than it has in many solids, and so may react far more easily than its film. Its levels include its uptake of water, which is taken to be fast, so they aren't like for like with a nonmetal's. It can take up only the case's own few waters, which it shares with any second metal, so it may still have too few. The etchant is met in rinses and every aqueous bath. Clusters and etchants are crossed systematically, so this needn't be a workable etch, and one step's rate isn't a film's etch rate.", "cluster_smiles": "[NH2][Ti]([NH2])([NH2])[NH:2][Ti:1]([NH2])([NH2])[NH2]", "etchant_smiles": "[OH2:3]", "numbered_atoms": "1 is the centre, 2 leaves it, and 3 or an atom like it attacks. Protons on N, O, S and halogens are free to move, so the names are of the starting forms.", "total_charge": 0, "method": {"search": "A learned potential (OrbMol-v2), with a correction for the solvent that we fitted to DFT, searched at random for the complexes, intermediates and saddles, with protons passing directly or by way of the other molecules. It kept only paths on which the named etchant breaks the named bond, though a water may bind the centre too, and which leave the cluster's other bonds whole. So an attack by another of the molecules, on another bond or on a capping group may be faster. It also left out structures with a further bridge to a metal, which can be much lower. Most of that search ran on a quicker network that we taught to copy the potential, which then refined the lowest. A second search tried more of the waters on each metal, and other ways of sharing them and their protons, at the minima and saddles of the likelier paths, and a third did so again at those that then seemed to decide the barrier. DFT converged those that seemed clearly lower, and ωB97M-V chose among them. B3LYP-D4 binds each of a metal's ligands about 10 kJ/mol more weakly than ωB97M-V. That, and its liking for H₃O⁺, were then allowed for in choosing those forms, the paths and the side wells. All structures are closed shells, so no path by way of radicals, or of the solid's own electrons and holes, was searched.", "structures_and_vibrations": "B3LYP-D4 in PySCF, in a C-PCM continuum of water with SMD's radii (but at least 2 Å for metals), then converged the lowest candidates, followed each saddle downhill to both its ends by relaxations in short steps, and gave the vibrations, by differences of its forces. Its basis is def2-SVP on H to F, and def2-TZVP on heavier atoms without the main groups' f functions, with diffuse functions on N, chalcogens and halogens. Every structure, vibration and energy here is from DFT or beyond. ", "energies": "Final energies are single points by PySCF, in the def2-TZVPD basis with density fitting, in SMD's continuum of water at 25 °C, with SMD18's radii for Br and I and at least 2 Å for each metal. Elements past Kr have def2's scalar-relativistic core potentials, and there is no other relativity, no spin–orbit coupling and no counterpoise correction. The second continuum is C-PCM, with 1.2 times the van der Waals radii (1.32 Å for H, and at least 2.4 Å for metals) and no surface tensions. The values in a vacuum are on the same structures. There most ions with two or more negative charges don't bind their last electrons, which only the basis holds in. CCSD(T) is a composite estimate of its basis limit in a vacuum, with ωB97M-V's solvation energy added: Hartree–Fock in quadruple zeta, MP2's correlation extrapolated from triple and quadruple zeta (both by PySCF), and Psi4's DLPNO-CCSD(T) less its local MP2 in triple zeta, with its normal cut-offs, but for a tight one on pairs and looser ones on triples. The bases are jun-cc-pV(n+d)Z for H, B to F and Al to Cl, cc-pwCVnZ for the d block, and aug-cc-pwCVnZ less its highest diffuse shell for the heavier p block, with core potentials from Cu on. The d block's outer cores and the heavier p block's d shells are correlated, and other cores are frozen. On 14 small reactions of ours, the local approximation was 0.014 eV (0.6% of their mean size) from canonical CCSD(T) on average, and at most 0.04 eV (3%), and bound every complex a little too weakly.", "charges_and_bond_orders": "Charges, Wiberg's bond orders (both in intrinsic atomic orbitals) and frontier levels are ωB97M-V's in SMD. Atoms are numbered by their lines in that point's own structure, and angles are in degrees.", "free_energies": "A free energy adds to each method's energy the zero-point and thermal terms of a rigid rotor and harmonic oscillator, with Grimme's free-rotor entropy for soft modes, at 1 mol/L. Each state is the lowest arrangement that was found for it, with no symmetry number or entropy of conformers, so values are for one bond. Changes of conformer and of hydrogen bonds, the moves of protons away from an intermediate's centre or within the reactants' and products' complexes, and a metal's uptake of water are all taken to be fast.", "barriers_and_rates": "The barrier is the largest rise in free energy along the path, from the separate reactants, their complex, or any intermediate that is reached before that rise's top. B3LYP-D4, with estimated thermal terms, judges which minima off the path are so reached. But where such a minimum seemed deep enough to raise the barrier, and its way in lay within about 30 kJ/mol of that top, ωB97M-V at 25 °C settles it for all methods. Every method's barrier is along the path that is lowest by ωB97M-V, which needn't be its own lowest. Rates are Eyring's, with no tunnelling or recrossing. The continuum is that of pure water at 25 °C at every temperature, which is a rough stand-in for a hot or concentrated bath, and its own entropy is counted in the energy. Bringing molecules together costs a gas's entropy here, so a barrier from the separate reactants probably grows too fast with temperature, by roughly 15 kJ/mol in 100 K, and these rates give no reliable activation energy."}, "known_errors": "These calculations missed their check against measurements, in every method. On 31 measured rates of molecules in water, ωB97M-V's barriers are 13 kJ/mol (17%) off on average, which is over a hundredfold in rate. It orders 49 of 53 clearly different pairs of molecules' rates rightly, but its differences are about as far off as the measured ones are large. Against 19 etch rates of Si, Ge and their compounds, each taken as one site's barrier, it's 27 kJ/mol (30%) off, and orders only 16 of 21 clear pairs rightly, so it doesn't predict selectivities. Its 22 activation energies are 30 kJ/mol (51%) too low on average. No molecule tested an oxidation, fluoride's attack on Si, or any bond of Si or Ge but Si–O, and nothing tested HfO₂, ZrO₂, a low-k film or any III–V compound but AlN. For metals, ωB97M-V's barriers are 15 kJ/mol (29%) too low on average for eight exchanges on dissolved Al and Ga. Against nine etch rates of metals' oxides they are 44 (54%) too low, and order only 8 of 14 clear pairs rightly. In our own tests, three new searches in place of the one, with an earlier and less thorough way of following them up, moved 102 barriers by 4 kJ/mol (6%) on average, 13 of them by over 10, and by at most 26. Converging and vibrating the structures again in a triple-zeta basis on every atom moved 21 smaller cases' barriers by 1.2 kJ/mol (1.4%) on average, and by at most 4. The forces leave out the grid's response. Adding it, on a finer grid, moved 34 structures' free energies by 0.3 kJ/mol on average (0.4% of a typical barrier), and by at most 3.", "separate_reactants": {"about": "The zero of every level is the cluster alone at 1 mol/L, and the etchant together with its waters at 13.8 mol/L, which is pure water's 55.3 shared among such clusters, each in the continuum. The cluster's form has N(Ti)(Ti) and NH₃(Ti) in place of the named form's NH(Ti)(Ti) and NH₂(Ti), since none was found that is clearly lower by ωB97M-V. Its metal has taken up no more water there, so the other levels include any that it then binds.", "cluster": {"centre": "Ti6", "centre's_charge": 1.23, "centre's_neighbours": [{"atoms": "Ti6–N5", "group": "N(Ti), which leaves", "length_ang": 1.759, "bond_order": 1.61, "charge": -0.86, "hydrogen_bonds_accepted": 0}, {"atoms": "Ti6–N7", "group": "NH₂", "length_ang": 1.918, "bond_order": 0.99, "charge": -0.95, "hydrogen_bonds_accepted": 0, "angle_from_the_leaving_atom": 112}, {"atoms": "Ti6–N8", "group": "NH₃", "length_ang": 2.16, "bond_order": 0.41, "charge": -0.79, "hydrogen_bonds_accepted": 0, "angle_from_the_leaving_atom": 105}, {"atoms": "Ti6–N9", "group": "NH₂", "length_ang": 1.919, "bond_order": 0.99, "charge": -0.95, "hydrogen_bonds_accepted": 0, "angle_from_the_leaving_atom": 112}], "highest_filled_eV": -8.664, "lowest_empty_eV": 0.564, "imaginary_modes_counted_as_real_per_cm": ["62i"]}, "etchant_with_its_waters": {"molecules": "4 H₂O", "highest_filled_eV": -11.552}}, "mechanism": "hydrolysis, in which the metal's uptake of water isn't counted as a step of its own", "lowest_path_found": [{"point": "the reactants' complex", "molecules": "Ti₂H₂₁N₇O₄", "free_energy_at_25_C_kJ_per_mol": {"ωB97M-V": -389.3, "PBE0-D3(BJ)": -366.9, "r²SCAN-D4": -390.2, "LC-ωPBE-D3(BJ)": -421.3, "ωB97M-V in C-PCM": -342.3}, "energy_without_thermal_terms_by_ωB97M-V_kJ_per_mol": -491.8, "centre": "Ti6", "centre's_charge": 1.25, "centre's_neighbours": [{"atoms": "Ti6–N5", "group": "NH₂(Ti), which leaves", "length_ang": 2.171, "bond_order": 0.45, "charge": -0.93, "hydrogen_bonds_accepted": 0}, {"atoms": "Ti6–N7", "group": "NH₃", "length_ang": 2.273, "bond_order": 0.32, "charge": -0.79, "hydrogen_bonds_accepted": 0, "angle_from_the_leaving_atom": 158}, {"atoms": "Ti6–N8", "group": "NH₃", "length_ang": 2.509, "bond_order": 0.19, "charge": -0.83, "hydrogen_bonds_accepted": 0, "angle_from_the_leaving_atom": 83}, {"atoms": "Ti6–N9", "group": "NH₃", "length_ang": 2.547, "bond_order": 0.17, "charge": -0.83, "hydrogen_bonds_accepted": 0, "angle_from_the_leaving_atom": 82}, {"atoms": "Ti6–O11", "group": "O", "length_ang": 1.737, "bond_order": 1.47, "charge": -0.94, "hydrogen_bonds_accepted": 1, "angle_from_the_leaving_atom": 100}, {"atoms": "Ti6–O13", "group": "O", "length_ang": 1.731, "bond_order": 1.52, "charge": -0.93, "hydrogen_bonds_accepted": 1, "angle_from_the_leaving_atom": 97}], "imaginary_modes_counted_as_real_per_cm": ["33i"]}, {"point": "saddle 1", "what": "Between the two ends of its descents, Ti6–N5 breaks.", "unstable_mode_per_cm": "52i", "that_mode_mostly_changes": ["N5–Ti6"], "free_energy_at_25_C_kJ_per_mol": {"ωB97M-V": -359.4, "PBE0-D3(BJ)": -340.5, "r²SCAN-D4": -368.2, "LC-ωPBE-D3(BJ)": -390.2, "ωB97M-V in C-PCM": -309.8}, "energy_without_thermal_terms_by_ωB97M-V_kJ_per_mol": -460.3, "centre": "Ti6", "centre's_charge": 1.25, "centre's_neighbours": [{"atoms": "Ti6–N5", "group": "NH₂(Ti), which leaves", "length_ang": 3.154, "bond_order": 0.06, "charge": -0.94, "hydrogen_bonds_accepted": 0}, {"atoms": "Ti6–N7", "group": "NH₃", "length_ang": 2.315, "bond_order": 0.25, "charge": -0.82, "hydrogen_bonds_accepted": 0, "angle_from_the_leaving_atom": 69}, {"atoms": "Ti6–N8", "group": "NH₃", "length_ang": 2.211, "bond_order": 0.37, "charge": -0.79, "hydrogen_bonds_accepted": 0, "angle_from_the_leaving_atom": 87}, {"atoms": "Ti6–N9", "group": "NH₃", "length_ang": 2.219, "bond_order": 0.35, "charge": -0.79, "hydrogen_bonds_accepted": 0, "angle_from_the_leaving_atom": 74}, {"atoms": "Ti6–O11", "group": "O", "length_ang": 1.74, "bond_order": 1.45, "charge": -0.93, "hydrogen_bonds_accepted": 1, "angle_from_the_leaving_atom": 81}, {"atoms": "Ti6–O13", "group": "O", "length_ang": 1.706, "bond_order": 1.66, "charge": -0.89, "hydrogen_bonds_accepted": 0, "angle_from_the_leaving_atom": 168}]}, {"point": "the products' complex", "molecules": "TiH₁₂N₄O₂ + TiH₉N₃O₂", "free_energy_at_25_C_kJ_per_mol": {"ωB97M-V": -386.4, "PBE0-D3(BJ)": -374.3, "r²SCAN-D4": -400.6, "LC-ωPBE-D3(BJ)": -421.9, "ωB97M-V in C-PCM": -330.3}, "energy_without_thermal_terms_by_ωB97M-V_kJ_per_mol": -495.0, "centre": "Ti6", "centre's_charge": 1.27, "centre's_neighbours": [{"atoms": "Ti6–N5", "group": "NH₃(Ti), which leaves", "length_ang": 3.98, "bond_order": 0, "charge": -0.8, "hydrogen_bonds_accepted": 0}, {"atoms": "Ti6–N7", "group": "NH₃", "length_ang": 2.241, "bond_order": 0.31, "charge": -0.84, "hydrogen_bonds_accepted": 0}, {"atoms": "Ti6–N8", "group": "NH₃", "length_ang": 2.203, "bond_order": 0.38, "charge": -0.8, "hydrogen_bonds_accepted": 0}, {"atoms": "Ti6–N9", "group": "NH₃", "length_ang": 2.233, "bond_order": 0.34, "charge": -0.79, "hydrogen_bonds_accepted": 0}, {"atoms": "Ti6–O11", "group": "O", "length_ang": 1.715, "bond_order": 1.6, "charge": -0.93, "hydrogen_bonds_accepted": 0}, {"atoms": "Ti6–O13", "group": "O", "length_ang": 1.729, "bond_order": 1.49, "charge": -0.93, "hydrogen_bonds_accepted": 1}]}], "barrier": {"at_25_C_kJ_per_mol": {"ωB97M-V": 29.9, "PBE0-D3(BJ)": 26.4, "r²SCAN-D4": 22.0, "LC-ωPBE-D3(BJ)": 31.0, "ωB97M-V in C-PCM": 32.5}, "range_over_the_methods_kJ_per_mol": 10.5, "that_range_as_percent_of_ωB97M-V's_barrier": 35, "by_ωB97M-V_it_runs": "from the reactants' complex to saddle 1", "its_parts_by_ωB97M-V_kJ_per_mol": {"energy_in_a_vacuum": 98.2, "the_continuum": -66.7, "zero_point_energy": -2.1, "thermal_enthalpy": -1.3, "minus_T_times_entropy": 1.8}, "the_same_rise_by_the_structures'_B3LYP-D4_kJ_per_mol": 15.2}, "rates": [{"celsius": 25, "barrier_by_ωB97M-V_kJ_per_mol": 29.9, "log10_of_the_rate_per_second_in_pure_water": {"ωB97M-V": 7.6, "PBE0-D3(BJ)": 8.2, "r²SCAN-D4": 8.9, "LC-ωPBE-D3(BJ)": 7.4, "ωB97M-V in C-PCM": 7.1}}, {"celsius": 80, "barrier_by_ωB97M-V_kJ_per_mol": 30.2, "log10_of_the_rate_per_second_in_pure_water": {"ωB97M-V": 8.4, "PBE0-D3(BJ)": 8.9, "r²SCAN-D4": 9.6, "LC-ωPBE-D3(BJ)": 8.2, "ωB97M-V in C-PCM": 8.0}}, {"celsius": 160, "barrier_by_ωB97M-V_kJ_per_mol": 30.9, "log10_of_the_rate_per_second_in_pure_water": {"ωB97M-V": 9.2, "PBE0-D3(BJ)": 9.7, "r²SCAN-D4": 10.2, "LC-ωPBE-D3(BJ)": 9.1, "ωB97M-V in C-PCM": 8.9}}], "net_reaction": {"about": "That bond's reaction with the neutral reagent, between separate molecules in the continuum with no explicit water, each at 1 mol/L but for water, which is pure. The form of [NH2][Ti]([NH2])([NH2])[NH][Ti]([NH2])([NH2])[NH2] that is used has N(Ti)(Ti) and NH₃(Ti) in place of the named form's NH(Ti)(Ti) and NH₂(Ti), since none was found that is clearly lower by ωB97M-V. The form of [NH2][Ti]([NH2])([NH2])[OH] that is used has NH₃(Ti) and O(Ti) in place of the named form's NH₂(Ti) and OH(Ti), since none was found that is clearly lower by ωB97M-V. Against eight measured equilibria, ωB97M-V's net reactions are 28 kJ/mol (109%) too favourable for the four in which HF replaces a borate's OH, and 6 (47%) off on average for the rest.", "smiles": "O + [NH2][Ti]([NH2])([NH2])[NH][Ti]([NH2])([NH2])[NH2] >> [NH2][Ti]([NH2])([NH2])[NH2] + [NH2][Ti]([NH2])([NH2])[OH]", "free_energy_at_25_C_kJ_per_mol": {"ωB97M-V": -93.4, "PBE0-D3(BJ)": -85.6, "r²SCAN-D4": -88.4, "LC-ωPBE-D3(BJ)": -100.4, "CCSD(T)": -78.3, "ωB97M-V in C-PCM": -88.3}, "energy_without_thermal_terms_by_ωB97M-V_kJ_per_mol": -76.7}, "starts_in_the_search": 13335, "series": ["M(NH₂)₃–NHM(NH₂)₃, in which what changes is the element M", "Ti(NH₂)₃–NHTi(NH₂)₃ with each etchant"], "structures_ang": {"the separate cluster": ["N 2.325 -2.134 0.810", "Ti 0.599 -1.329 1.126", "N 0.876 0.056 2.472", "N -0.730 -2.518 1.861", "N -0.024 -0.660 -0.457", "Ti -0.499 0.950 -0.985", "N 0.968 2.184 -0.927", "N -0.995 0.728 -3.076", "N -2.111 1.529 -0.122", "H 2.851 -2.657 1.512", "H 2.803 -2.211 -0.088", "H 1.640 0.731 2.434", "H 0.125 0.445 3.043", "H -1.644 -2.730 1.460", "H -0.568 -3.133 2.661", "H -1.318 1.605 -3.498", "H 1.939 1.999 -0.675", "H 0.845 3.192 -1.050", "H -1.740 0.040 -3.222", "H -0.193 0.414 -3.630", "H -2.703 1.005 0.523", "H -2.448 2.494 -0.171"], "the reactants' complex": ["N -3.376 2.462 -0.580", "Ti -2.007 0.671 -0.717", "N -1.641 1.121 1.613", "N -0.509 2.342 -0.815", "N -0.469 -0.724 -0.311", "Ti 1.595 -0.301 0.216", "N 3.773 -0.730 0.705", "N 1.456 -2.526 1.366", "N 2.032 -2.075 -1.559", "O -3.471 -0.388 -0.083", "O 1.964 0.908 -0.975", "O -2.078 0.518 -2.386", "O 1.262 0.526 1.699", "H -3.084 3.255 -1.155", "H -3.483 2.816 0.374", "H -0.635 0.959 1.787", "H -2.161 0.471 2.206", "H -0.478 2.952 0.004", "H 0.437 1.923 -0.920", "H 1.673 -1.730 -2.452", "H 4.266 -1.267 -0.012", "H 3.900 -1.231 1.587", "H 1.421 -2.405 2.381", "H 0.618 -3.051 1.107", "H 1.582 -2.978 -1.394", "H 3.024 -2.271 -1.708", "H -1.861 2.060 1.952", "H -0.669 2.945 -1.624", "H -0.820 -1.274 0.478", "H 4.276 0.156 0.800", "H 2.250 -3.141 1.173", "H -0.464 -1.377 -1.098", "H -4.312 2.200 -0.897", "H -4.010 -0.816 -0.764"], "saddle 1": ["N 1.439 -1.236 -2.637", "Ti 1.140 0.135 -0.795", "N 3.073 1.038 -1.712", "N 0.182 1.578 -2.807", "N -0.744 -0.385 -0.616", "Ti -1.409 0.307 2.389", "N -1.397 -1.980 2.033", "N 0.689 -0.224 2.839", "N -3.356 0.128 1.338", "O 1.110 1.792 0.154", "O -1.027 1.905 1.816", "O 1.862 -0.997 0.238", "O -2.020 0.416 3.978", "H 2.379 -1.637 -2.679", "H 1.273 -0.777 -3.535", "H 3.405 0.639 -2.593", "H 2.940 2.039 -1.872", "H 0.888 2.080 -3.351", "H -0.436 2.289 -2.411", "H -3.951 -0.627 1.690", "H -1.403 -2.457 2.939", "H -0.561 -2.309 1.543", "H 0.787 -0.977 3.524", "H 1.188 -0.519 1.982", "H -3.231 -0.033 0.336", "H -3.895 0.992 1.432", "H 3.844 0.952 -1.045", "H -0.378 1.045 -3.475", "H -1.466 0.085 -1.164", "H -2.196 -2.351 1.513", "H 1.192 0.582 3.216", "H -1.044 -1.345 -0.456", "H 0.789 -2.024 -2.586", "H 0.335 1.875 0.776"], "the products' complex": ["N -0.391 3.352 0.240", "Ti -0.223 1.220 -0.444", "N 0.313 2.332 -2.632", "N -2.402 1.868 -1.515", "N -0.384 -0.522 -1.800", "Ti 1.008 -2.768 1.176", "N 0.594 -1.043 2.546", "N 2.667 -1.416 0.656", "N -0.944 -3.374 2.074", "O 1.461 1.057 -0.103", "O 1.920 -4.121 1.703", "O -1.077 0.521 0.887", "O 0.446 -2.935 -0.451", "H -0.011 3.440 1.185", "H 0.130 4.010 -0.344", "H 1.290 2.156 -2.877", "H -0.249 1.982 -3.411", "H -2.657 1.267 -2.303", "H -2.418 2.826 -1.871", "H -1.354 3.694 0.281", "H 1.415 -0.498 2.819", "H 0.110 -1.284 3.413", "H 3.327 -1.254 1.421", "H 2.293 -0.487 0.363", "H -1.689 -2.699 1.881", "H -0.917 -3.499 3.090", "H 0.195 3.347 -2.627", "H -3.164 1.795 -0.838", "H -0.093 -1.392 -1.307", "H -0.035 -0.403 2.007", "H 3.213 -1.786 -0.125", "H 0.212 -0.438 -2.627", "H -1.334 -0.680 -2.144", "H -1.252 -4.266 1.679"]}, "run_times": ["search by a learned potential (OrbMol-v2) plus a model of solvation (34 atoms): 713 s on 32 vCPUs (AMD EPYC).", "convergence of saddles, with the descents to their ends, by B3LYP-D4 in C-PCM water, in PySCF, 2 runs (34 atoms): 1,357 to 1,599 s each on 16 vCPUs (AMD EPYC, Intel Xeon).", "relaxation of the lowest candidates by B3LYP-D4 in C-PCM water, in PySCF, 5 runs (34 atoms): 548 to 1,282 s each on 16 vCPUs (AMD EPYC, Intel Xeon).", "search by a learned potential (OrbMol-v2) plus a model of solvation, 12 runs (12 to 34 atoms): 29 to 1,705 s each on 16 vCPUs (AMD EPYC, Intel Xeon).", "vibrations by B3LYP-D4 in C-PCM water, in PySCF, 3 runs (34 atoms): 1,372 to 3,060 s each on 32 vCPUs (AMD EPYC, Intel Xeon).", "def2-TZVPD single points in PySCF, in four functionals in SMD water, and in ωB97M-V also in C-PCM and a vacuum, 5 runs (34 atoms): 1,292 to 1,924 s each on 8 vCPUs (AMD EPYC, Intel Xeon).", "relaxation of the lowest candidates by B3LYP-D4 in C-PCM water, in PySCF, 3 runs (22 atoms): 422 to 673 s each on 8 vCPUs (AMD EPYC).", "vibrations by B3LYP-D4 in C-PCM water, in PySCF, 3 runs (22 atoms): 605 to 843 s each on 16 vCPUs (AMD EPYC, Intel Xeon).", "def2-TZVPD single points in PySCF, in four functionals in SMD water, and in ωB97M-V also in C-PCM and a vacuum, 8 runs (3 to 22 atoms): 18 to 922 s each on 4 vCPUs (AMD EPYC, Intel Xeon).", "relaxation of the lowest candidates by B3LYP-D4 in C-PCM water, in PySCF, 5 runs (3 to 13 atoms): 17 to 206 s each on 4 vCPUs (AMD EPYC, Intel Xeon).", "vibrations by B3LYP-D4 in C-PCM water, in PySCF, 5 runs (3 to 13 atoms): 7 to 375 s each on 4 vCPUs (AMD EPYC, Intel Xeon).", "search by a learned potential (OrbMol-v2) plus a model of solvation (3 atoms): 10 s on 4 vCPUs (AMD EPYC)."]}